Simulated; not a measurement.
{"formula": "Ca4Pt2In5", "space_group": "P2/m", "property": "relaxed structure and formation energy", "method": {"name": "r²SCAN", "program": "our DFT code", "known_error": "On alloys and other crystals with few anions or none in our tests, it missed measured formation enthalpies by 0.05 eV per atom and volumes by 1.5% on average. Its competing phases and elements may have used any of our builds. Put on one zero, their energies agreed within 0.13 meV per atom in nine of ten, but about one magnetic run in fifty ended in another state."}, "notes": ["A learned potential took the relaxation's first steps, and DFT finished it. No distortion of lower symmetry was looked for, except any that an order of spins or orbitals brings, so the crystal may be unstable against one.", "The values with spin–orbit coupling rest on a further run, with no atom moved. All the others leave it out. In our tests on six compounds, our DFT code and VASP differed by 0.01 eV per atom on average in the coupling's effect on the formation energy.", "The hull is built from a list of measured and predicted phases of these elements, in the same method. Most of those were relaxed by a learned potential and then loosely by DFT, which in a few left the potential's cell as it was.", "In our tests the cohesive energies of 22 transition metals missed by 0.4 eV per atom on average, and a compound carries its elements' errors in proportion.", "The states at the Fermi level are averaged over about 0.1 eV.", "A label such as Ca1 counts that element's sites, in the structure's order.", "The formation energy is relative to fcc Ca, fcc Pt and tetragonal In.", "Our list of phases has no other structure of this formula, so none was compared."], "structure": {"cell": {"a": 7.658, "b": 3.751, "c": 9.791, "beta": 93.68}, "sites": [["Ca", "2m", 0.2745, 0, 0.5522], ["Ca", "2m", 0.3327, 0, 0.1399], ["Pt", "2n", 0.4298, 0.5, 0.3576], ["In", "1b", 0, 0.5, 0], ["In", "2n", 0.0602, 0.5, 0.3152], ["In", "2n", 0.3126, 0.5, 0.8347]], "relaxed_in": "r²SCAN", "before_relaxation": {"source": "a calculated one from the Alexandria database", "space_group": "P2/m", "cell": {"a": 7.661, "b": 3.805, "c": 9.858, "beta": 93.66}, "sites": [["Ca", "2m", 0.2766, 0, 0.5546], ["Ca", "2m", 0.3276, 0, 0.1426], ["Pt", "2n", 0.4299, 0.5, 0.3582], ["In", "1b", 0, 0.5, 0], ["In", "2n", 0.0584, 0.5, 0.321], ["In", "2n", 0.3169, 0.5, 0.8404]]}}, "values": {"formation_energy_eV_per_atom": -0.668, "energy_above_hull_meV_per_atom": 116, "cohesive_energy_eV_per_atom": 3.55, "band_gap_eV": 0.0, "states_at_fermi_level_per_eV_per_atom": 0.47, "unenhanced_sommerfeld_coefficient_mJ_per_K2_per_mol_of_atoms": 1.11, "density_g_per_cm3": 6.65, "volume_Å3_per_atom": 25.51, "magnetic_order": "none", "formation_energy_with_spin_orbit_eV_per_atom": -0.653, "band_gap_with_spin_orbit_eV": 0.0, "states_at_fermi_level_with_spin_orbit_per_eV_per_atom": 0.48, "dimensions_of_bonding": 3, "is_polar": false, "nearest_neighbours_Å": {"Pt–In": 2.81, "Ca–Pt": 2.9, "In–In": 2.97}, "neighbours": {"Ca1": "4 Pt (2 at 2.98 and 2 at 3.03 Å) and 6 In (2 at 3.33, 2 at 3.34 and 2 at 3.49 Å)", "Ca2": "2 Pt at 2.90 Å (81° apart) and 8 In at 3.30 to 3.52 Å", "Pt": "2 In at 2.81 and 2.83 Å, 6 Ca (2 at 2.90, 2 at 2.98 and 2 at 3.03 Å) and 1 Pt at 2.92 Å", "In1": "4 In (2 at 2.97 and 2 at 3.09 Å) and 4 Ca at 3.38 Å", "In2": "1 Pt at 2.83 Å, 2 In at 3.09 and 3.13 Å and 6 Ca (2 at 3.33, 2 at 3.36 and 2 at 3.49 Å)", "In3": "1 Pt at 2.81 Å, 2 In at 2.97 and 3.13 Å and 6 Ca (2 at 3.30, 2 at 3.34 and 2 at 3.52 Å)"}, "shortest_distances_of_other_pairs_Å": {"Ca–Ca": 3.66}, "lowest_mixture_of_other_formulas": [{"formula": "CaPtIn", "space_group": "Pnma", "share_of_atoms": 0.545, "formation_energy_eV_per_atom": -0.944, "structure_is_from": "the Materials Project"}, {"formula": "CaIn2", "space_group": "P6_3/mmc", "share_of_atoms": 0.273, "formation_energy_eV_per_atom": -0.594, "structure_is_from": "the Materials Project"}, {"formula": "CaIn", "space_group": "I4/mmm", "share_of_atoms": 0.182, "formation_energy_eV_per_atom": -0.586, "structure_is_from": "the Materials Project"}], "energy_above_that_mixture_meV_per_atom": 116}, "notes_on_the_results": {"notes": ["No moments survive from a start with parallel spins."]}, "run_times": {"relaxation_and_ground_state": ["The learned potential PET-MAD, first guess at the structure, which DFT may not use (11 atoms): 11 s on 4 vCPUs (AMD EPYC).", "Our DFT code, r²SCAN single point, 2 runs (11 atoms): 17 s (36 k-points, spin-polarised) and 24 s (120 k-points, light settings) on 4 vCPUs.", "Our DFT code, r²SCAN single point, 2 runs (11 atoms): 8 s (320 k-points) and 9 s (120 k-points, spin-polarised, light settings) on 16 vCPUs (AMD EPYC).", "Our DFT code, r²SCAN relaxation (11 atoms, 140 k-points, 4 steps): 14 s on 16 vCPUs (Intel Xeon).", "Our DFT code, r²SCAN single point with band energies (11 atoms, 160 k-points, bands at 226 k-points): 12 s on 16 vCPUs (AMD EPYC).", "Our DFT code, r²SCAN single point with density of states (11 atoms, 72 k-points, 576-point k-mesh for the density of states): 12 s on 16 vCPUs (AMD EPYC).", "Our DFT code, r²SCAN+SOC single point with density of states (11 atoms, 72 k-points, 576-point k-mesh for the density of states): 52 s on 16 vCPUs (AMD EPYC).", "Together these used 32 vCPU-minutes."]}}